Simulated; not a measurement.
{"material": "PbZrO₃/KTaO₃ on La₀.₅Bi₀.₅Sc₀.₇₅In₀.₂₅O₃(001)", "family": "junctions of perovskite oxides", "design": {"substrate": "La0.5Bi0.5Sc0.75In0.25O3", "face": "001", "first": "PbZrO3", "second": "KTaO3"}, "junction": "PbZrO₃/KTaO₃ on La₀.₅Bi₀.₅Sc₀.₇₅In₀.₂₅O₃(001)", "structure": "perovskite", "substrate": "La₀.₅Bi₀.₅Sc₀.₇₅In₀.₂₅O₃", "face": "(001)", "method": {"program": "dft", "version": "0.2.0 for most permittivities and relaxations of superlattices", "settings": "PAW at 520 eV. Each layer is relaxed in r²SCAN as a strained bulk crystal. Its band edges are those of a dielectric-dependent hybrid, which is PBE0 with its share of exact exchange set once to the inverse of the layer's electronic permittivity in r²SCAN. r²SCAN adds the shifts from a finer k-mesh and from spin–orbit coupling. The potentials at the atoms of an r²SCAN superlattice line up the two layers, whose middles are held while the interfaces relax, and the barriers are the mean of its two interfaces'."}, "check_against_measurements": {"summary": "The barrier for holes was compared with five measured junctions (Schafranek et al., 2011; Treske et al., 2015; Baniecki et al., 2017; Kim et al., 2019; Hoffmann et al., 2026), which are too few for a verdict. Two of the five are photoemission values that their authors think 0.3 and 0.4 eV too small, and two more junctions were left out since laboratories disagree. Its mean error was 0.58 eV in a value, more than the measured values' mean size of 0.34 eV, and 0.43 eV in a change between two junctions, which beats predicting no change (0.73 eV) only through one of the five. Two barriers calculated as 1.1 eV were measured as 0.16 and 0.30 eV, and one calculated as −0.54 eV as 0.15 eV. HSE06, which hadn't been chosen beforehand, did better on the same five, with 0.37 eV in a value and 0.16 eV in a change. The barrier for electrons did worse than predicting no change, with a mean error of 1.2 eV on six junctions, whose values were derived from valence offsets and gaps, or from tunnelling fits that their authors call underestimates (Kim et al., 2017 and 2019; Cho et al., 2021). Alloys and the gaps are unchecked.", "properties": {"barrier for holes": {"bar": "missed, with too few cases, an error in a change of 0.43 eV, against a bar of 0.35 and 0.73 for predicting no change, and an error in a value of 0.58 eV, against a bar of 0.17", "least_change_taken_as_resolved": "0.75 eV"}}, "failed": {"barrier for electrons": "an error in a change of 0.83 eV, against a bar of 0.13 and 0.27 for predicting no change"}}, "warnings": "An alloy is one small ordered cell, the interfaces are undoped, and the atoms don't vibrate. Whether a layer could be grown, or would relax its strain, separate or take another structure, is untested. Each bulk layer keeps a centre of inversion, so a ferroelectric is calculated unpolarised. The superlattice's free planes can polarise. In five junctions with a titanate, barring their moves in the plane changed the r²SCAN line-up by up to 0.05 eV. Relaxed in the DFT code's r²SCAN, eleven alloys' lattice constants lay from 0.1% below to 0.8% above the interpolated ones, so an alloy's strains can be out by that much. Two B cations in equal amounts are in rock-salt order, whose gap may be far from a random alloy's. The layers share an AO plane at one interface and a BO₂ plane at the other, and the barriers are the mean of the two. Those planes leave no charge even where the cations' valences differ, so any electron gas is left out.", "definitions": "The barrier for electrons is the second layer's conduction edge less the first's, and that for holes is the first's valence edge less the second's. Of the four methods, the last is the result, and the only one that the check against measurements speaks of. The substrate only sets the lattice in the plane. Strain is positive under tension, against a lattice that in an alloy is interpolated linearly between calculated ones.", "barriers_from_the_first_layer_into_the_second_eV": {"r²SCAN": {"electrons": -1.088, "holes": 0.488}, "HSE06": {"electrons": -0.96, "holes": 0.739}, "dielectric-dependent hybrid": {"electrons": -0.862, "holes": 0.835}, "that hybrid with spin–orbit coupling": {"electrons": -0.634, "holes": 0.833}}, "calculated_alignment": "staggered (type II)", "layers": [{"material": "PbZrO₃", "is_an_ordered_model_of_an_alloy": false, "strains_along_the_cell_vectors_in_the_plane_percent": [-1.81, -1.81], "principal_strains_in_the_plane_percent": [-1.81, -1.81], "strain_along_the_growth_percent": 1.71, "mean_bonds_A": {"Zr–O": 2.098}, "mean_B_O_B_angles_degrees": {"in the plane": 154.6, "across the plane": 160.6}, "electronic_permittivity_r2scan": 5.94, "share_of_exact_exchange": 0.168, "orbitals_of_the_edges_r2scan": {"valence": {"O 2p": 0.757, "Pb 6s": 0.235}, "conduction": {"O 2s": 0.145, "O 2p": 0.089, "Zr 4s": 0.011, "Zr 5s": 0.012, "Zr 4d": 0.055, "Pb 6p": 0.686}}, "gap_eV": {"r²SCAN": 3.102, "HSE06": 3.667, "dielectric-dependent hybrid": 3.791, "that hybrid with spin–orbit coupling": 3.429}, "structure_before_relaxing_A": {"symbols": ["O", "O", "O", "O", "O", "O", "O", "O", "O", "O", "O", "O", "Zr", "Zr", "Zr", "Zr", "Pb", "Pb", "Pb", "Pb"], "cell": [[5.74, 0.0, 0.0], [0.0, 5.74, 0.0], [0.0, 0.0, 8.358264]], "positions": [[1.2915, 1.5785, -0.208969], [4.1615, 1.2915, 0.208969], [1.5785, 4.4485, -0.208969], [4.4485, 4.1615, 0.208969], [0.286983, 0.0, 2.089566], [2.583017, 2.87, 2.089566], [1.2915, 1.5785, 4.388101], [4.1615, 1.2915, 3.970163], [1.5785, 4.4485, 4.388101], [4.4485, 4.1615, 3.970163], [-0.286983, 0.0, 6.268698], [3.156983, 2.87, 6.268698], [0.0, 0.0, 0.0], [2.87, 2.87, 0.0], [0.0, 0.0, 4.179132], [2.87, 2.87, 4.179132], [2.87, 0.0, 2.089566], [0.0, 2.87, 2.089566], [2.87, 0.0, 6.268698], [0.0, 2.87, 6.268698]]}, "structure_after_relaxing_A": {"symbols": ["O", "O", "O", "O", "O", "O", "O", "O", "O", "O", "O", "O", "Zr", "Zr", "Zr", "Zr", "Pb", "Pb", "Pb", "Pb"], "cell": [[5.74, 0.0, 0.0], [0.0, 5.74, 0.0], [0.0, 0.0, 8.408068]], "positions": [[1.163727, 1.704465, 8.158595], [4.033727, 1.165535, 0.249472], [1.706273, 4.574465, 8.158595], [4.576273, 4.035535, 0.249472], [0.354771, 0.05165, 2.102017], [2.515229, 2.92165, 2.102017], [1.163727, 1.704465, 4.453506], [4.033727, 1.165535, 3.954561], [1.706273, 4.574465, 4.453506], [4.576273, 4.035535, 3.954561], [5.385229, -0.05165, 6.306051], [3.224771, 2.81835, 6.306051], [0.0, 0.0, 0.0], [2.87, 2.87, 0.0], [0.0, 0.0, 4.204034], [2.87, 2.87, 4.204034], [2.860022, -0.101539, 2.102017], [0.009978, 2.768461, 2.102017], [2.879978, 0.101539, 6.306051], [-0.009978, 2.971539, 6.306051]]}}, {"material": "KTaO₃", "is_an_ordered_model_of_an_alloy": false, "strains_along_the_cell_vectors_in_the_plane_percent": [1.72, 1.72], "principal_strains_in_the_plane_percent": [1.72, 1.72], "strain_along_the_growth_percent": -0.59, "mean_bonds_A": {"Ta–O": 2.014}, "mean_B_O_B_angles_degrees": {"in the plane": 180.0, "across the plane": 180.0}, "electronic_permittivity_r2scan": 4.96, "share_of_exact_exchange": 0.201, "orbitals_of_the_edges_r2scan": {"valence": {"O 2p": 1.0}, "conduction": {"Ta 5d": 1.0}}, "gap_eV": {"r²SCAN": 2.502, "HSE06": 3.446, "dielectric-dependent hybrid": 3.764, "that hybrid with spin–orbit coupling": 3.628}, "structure_before_relaxing_A": {"symbols": ["O", "O", "O", "O", "O", "O", "O", "O", "O", "O", "O", "O", "Ta", "Ta", "Ta", "Ta", "K", "K", "K", "K"], "cell": [[5.74, 0.0, 0.0], [0.0, 5.74, 0.0], [0.0, 0.0, 7.898812]], "positions": [[1.2915, 1.5785, -0.19748], [4.1615, 1.2915, 0.19748], [1.5785, 4.4485, -0.19748], [4.4485, 4.1615, 0.19748], [0.286985, 0.0, 1.974703], [2.583015, 2.87, 1.974703], [1.2915, 1.5785, 4.146886], [4.1615, 1.2915, 3.751926], [1.5785, 4.4485, 4.146886], [4.4485, 4.1615, 3.751926], [-0.286985, 0.0, 5.924109], [3.156985, 2.87, 5.924109], [0.0, 0.0, 0.0], [2.87, 2.87, 0.0], [0.0, 0.0, 3.949406], [2.87, 2.87, 3.949406], [2.87, 0.0, 1.974703], [0.0, 2.87, 1.974703], [2.87, 0.0, 5.924109], [0.0, 2.87, 5.924109]]}, "structure_after_relaxing_A": {"symbols": ["O", "O", "O", "O", "O", "O", "O", "O", "O", "O", "O", "O", "Ta", "Ta", "Ta", "Ta", "K", "K", "K", "K"], "cell": [[5.74, 0.0, 0.0], [0.0, 5.74, 0.0], [0.0, 0.0, 7.933179]], "positions": [[1.435007, 1.434962, 7.932976], [4.305007, 1.435038, 0.000202], [1.434993, 4.304962, 7.932976], [4.304993, 4.305038, 0.000202], [0.000333, -2e-05, 1.983295], [2.869667, 2.86998, 1.983295], [1.435007, 1.434962, 3.966792], [4.305007, 1.435038, 3.966387], [1.434993, 4.304962, 3.966792], [4.304993, 4.305038, 3.966387], [5.739667, 2e-05, 5.949884], [2.870333, 2.87002, 5.949884], [0.0, -0.0, -0.0], [2.87, 2.87, -0.0], [0.0, -0.0, 3.966589], [2.87, 2.87, 3.966589], [2.870022, -0.000109, 1.983295], [-2.2e-05, 2.869891, 1.983295], [2.869978, 0.000109, 5.949884], [2.2e-05, 2.870109, 5.949884]]}}], "superlattice": {"thicknesses_A": {"KTaO₃": 21.8, "PbZrO₃": 27.3}, "atoms_held": [1, 3, 6, 8, 11, 14, 17, 20, 23, 26, 29, 31, 34, 36, 39, 42, 45, 48, 51, 53, 56, 59, 63, 66, 70, 73, 76, 79, 82, 85, 89, 92, 95, 98, 102, 105, 108, 111, 115, 118], "structure_before_relaxing_A": {"symbols": ["O", "O", "O", "O", "O", "O", "O", "O", "O", "O", "O", "O", "O", "O", "O", "O", "O", "O", "O", "O", "O", "O", "O", "O", "O", "O", "O", "O", "O", "O", "O", "O", "O", "Ta", "Ta", "Ta", "Ta", "Ta", "Ta", "Ta", "Ta", "Ta", "Ta", "Ta", "K", "K", "K", "K", "K", "K", "K", "K", "K", "K", "K", "O", "O", "O", "O", "O", "O", "O", "O", "O", "O", "O", "O", "O", "O", "O", "O", "O", "O", "O", "O", "O", "O", "O", "O", "O", "O", "O", "O", "O", "O", "O", "O", "O", "O", "O", "O", "O", "O", "O", "Zr", "Zr", "Zr", "Zr", "Zr", "Zr", "Zr", "Zr", "Zr", "Zr", "Zr", "Zr", "Zr", "Pb", "Pb", "Pb", "Pb", "Pb", "Pb", "Pb", "Pb", "Pb", "Pb", "Pb", "Pb", "Pb"], "cell": [[5.74, 0.0, 0.0], [0.0, 5.74, 0.0], [0.0, 0.0, 49.142463]], "positions": [[1.435007, 1.434962, 49.14226], [1.435007, 1.434962, 7.932976], [1.435007, 1.434962, 15.866155], [4.305007, 1.435038, 7.933381], [4.305007, 1.435038, 15.86656], [1.434993, 4.304962, 49.14226], [1.434993, 4.304962, 7.932976], [1.434993, 4.304962, 15.866155], [4.304993, 4.305038, 7.933381], [4.304993, 4.305038, 15.86656], [0.000333, 5.73998, 1.983295], [0.000333, 5.73998, 9.916474], [0.000333, 5.73998, 17.849653], [2.869667, 2.86998, 1.983295], [2.869667, 2.86998, 9.916474], [2.869667, 2.86998, 17.849653], [1.435007, 1.434962, 3.966792], [1.435007, 1.434962, 11.899971], [1.435007, 1.434962, 19.83315], [4.305007, 1.435038, 3.966387], [4.305007, 1.435038, 11.899566], [4.305007, 1.435038, 19.832745], [1.434993, 4.304962, 3.966792], [1.434993, 4.304962, 11.899971], [1.434993, 4.304962, 19.83315], [4.304993, 4.305038, 3.966387], [4.304993, 4.305038, 11.899566], [4.304993, 4.305038, 19.832745], [5.739667, 2e-05, 5.949884], [5.739667, 2e-05, 13.883063], [2.870333, 2.87002, 5.949884], [2.870333, 2.87002, 13.883063], [2.870333, 2.87002, 21.816242], [0.0, 0.0, 0.0], [0.0, 0.0, 7.933179], [0.0, 0.0, 15.866358], [2.87, 2.87, 7.933179], [2.87, 2.87, 15.866358], [0.0, 0.0, 3.966589], [0.0, 0.0, 11.899768], [0.0, 0.0, 19.832947], [2.87, 2.87, 3.966589], [2.87, 2.87, 11.899768], [2.87, 2.87, 19.832947], [2.870022, 5.739891, 1.983295], [2.870022, 5.739891, 9.916474], [2.870022, 5.739891, 17.849653], [5.739978, 2.869891, 1.983295], [5.739978, 2.869891, 9.916474], [5.739978, 2.869891, 17.849653], [2.869978, 0.000109, 5.949884], [2.869978, 0.000109, 13.883063], [2.2e-05, 2.870109, 5.949884], [2.2e-05, 2.870109, 13.883063], [2.2e-05, 2.870109, 21.816242], [1.163727, 1.704465, 23.668786], [1.163727, 1.704465, 32.076854], [1.163727, 1.704465, 40.484922], [4.033727, 1.165535, 24.167731], [4.033727, 1.165535, 32.575799], [4.033727, 1.165535, 40.983867], [4.033727, 1.165535, 0.249472], [1.706273, 4.574465, 23.668786], [1.706273, 4.574465, 32.076854], [1.706273, 4.574465, 40.484922], [4.576273, 4.035535, 24.167731], [4.576273, 4.035535, 32.575799], [4.576273, 4.035535, 40.983867], [4.576273, 4.035535, 0.249472], [0.354771, 0.05165, 26.020276], [0.354771, 0.05165, 34.428344], [0.354771, 0.05165, 42.836412], [2.515229, 2.92165, 26.020276], [2.515229, 2.92165, 34.428344], [2.515229, 2.92165, 42.836412], [1.163727, 1.704465, 28.371765], [1.163727, 1.704465, 36.779833], [1.163727, 1.704465, 45.187901], [4.033727, 1.165535, 27.87282], [4.033727, 1.165535, 36.280888], [4.033727, 1.165535, 44.688956], [1.706273, 4.574465, 28.371765], [1.706273, 4.574465, 36.779833], [1.706273, 4.574465, 45.187901], [4.576273, 4.035535, 27.87282], [4.576273, 4.035535, 36.280888], [4.576273, 4.035535, 44.688956], [5.385229, 5.68835, 21.816242], [5.385229, 5.68835, 30.22431], [5.385229, 5.68835, 38.632378], [5.385229, 5.68835, 47.040446], [3.224771, 2.81835, 30.22431], [3.224771, 2.81835, 38.632378], [3.224771, 2.81835, 47.040446], [0.0, 0.0, 23.918259], [0.0, 0.0, 32.326327], [0.0, 0.0, 40.734395], [2.87, 2.87, 23.918259], [2.87, 2.87, 32.326327], [2.87, 2.87, 40.734395], [2.87, 2.87, 0.0], [0.0, 0.0, 28.122293], [0.0, 0.0, 36.530361], [0.0, 0.0, 44.938429], [2.87, 2.87, 28.122293], [2.87, 2.87, 36.530361], [2.87, 2.87, 44.938429], [2.860022, 5.638461, 26.020276], [2.860022, 5.638461, 34.428344], [2.860022, 5.638461, 42.836412], [0.009978, 2.768461, 26.020276], [0.009978, 2.768461, 34.428344], [0.009978, 2.768461, 42.836412], [2.879978, 0.101539, 21.816242], [2.879978, 0.101539, 30.22431], [2.879978, 0.101539, 38.632378], [2.879978, 0.101539, 47.040446], [5.730022, 2.971539, 30.22431], [5.730022, 2.971539, 38.632378], [5.730022, 2.971539, 47.040446]]}, "structure_after_relaxing_A": {"symbols": ["O", "O", "O", "O", "O", "O", "O", "O", "O", "O", "O", "O", "O", "O", "O", "O", "O", "O", "O", "O", "O", "O", "O", "O", "O", "O", "O", "O", "O", "O", "O", "O", "O", "Ta", "Ta", "Ta", "Ta", "Ta", "Ta", "Ta", "Ta", "Ta", "Ta", "Ta", "K", "K", "K", "K", "K", "K", "K", "K", "K", "K", "K", "O", "O", "O", "O", "O", "O", "O", "O", "O", "O", "O", "O", "O", "O", "O", "O", "O", "O", "O", "O", "O", "O", "O", "O", "O", "O", "O", "O", "O", "O", "O", "O", "O", "O", "O", "O", "O", "O", "O", "Zr", "Zr", "Zr", "Zr", "Zr", "Zr", "Zr", "Zr", "Zr", "Zr", "Zr", "Zr", "Zr", "Pb", "Pb", "Pb", "Pb", "Pb", "Pb", "Pb", "Pb", "Pb", "Pb", "Pb", "Pb", "Pb"], "cell": [[5.74, 0.0, 0.0], [0.0, 5.74, 0.0], [0.0, 0.0, 49.142463]], "positions": [[1.418093, 1.365085, 48.932527], [1.435007, 1.434962, 7.932976], [1.410483, 1.418413, 15.860684], [4.305007, 1.435038, 7.933381], [4.282991, 1.449156, 15.869297], [1.367313, 4.327369, 48.935099], [1.434993, 4.304962, 7.932976], [1.41218, 4.319136, 15.857059], [4.304993, 4.305038, 7.933381], [4.281848, 4.289352, 15.866766], [0.05701, 5.726425, 1.958183], [0.000333, 5.73998, 9.916474], [-0.019312, 5.730215, 17.844057], [2.820295, 2.842482, 2.031623], [2.869667, 2.86998, 9.916474], [2.817532, 2.87153, 17.83682], [1.416562, 1.414752, 3.987985], [1.435007, 1.434962, 11.899971], [1.422005, 1.41142, 19.843774], [4.327548, 1.412623, 3.954642], [4.305007, 1.435038, 11.899566], [4.288791, 1.44936, 19.777962], [1.444663, 4.295682, 3.988932], [1.434993, 4.304962, 11.899971], [1.41847, 4.316513, 19.853672], [4.293524, 4.292631, 3.95492], [4.304993, 4.305038, 11.899566], [4.276385, 4.299057, 19.802687], [5.732871, -0.011888, 5.949233], [5.739667, 2e-05, 13.883063], [2.877172, 2.851178, 5.961161], [2.870333, 2.87002, 13.883063], [2.913377, 2.805091, 21.778115], [-0.0167, 0.029877, -0.008222], [0.0, 0.0, 7.933179], [0.119224, -6.5e-05, 15.860771], [2.87, 2.87, 7.933179], [2.987549, 2.871182, 15.863107], [0.005661, 0.124239, 3.976194], [0.0, 0.0, 11.899768], [0.124298, 0.004033, 19.822968], [2.864988, 3.002053, 3.964691], [2.87, 2.87, 11.899768], [2.995232, 2.879338, 19.822055], [2.871159, 5.793276, 1.983118], [2.870022, 5.739891, 9.916474], [2.932481, 5.741722, 17.829037], [5.726431, 2.916732, 1.984033], [5.739978, 2.869891, 9.916474], [5.80334, 2.869282, 17.833621], [2.872674, 0.035642, 5.961087], [2.869978, 0.000109, 13.883063], [-0.002756, 2.902876, 5.961127], [2.2e-05, 2.870109, 13.883063], [0.054368, 2.894413, 21.831292], [1.18808, 1.689565, 23.946338], [1.163727, 1.704465, 32.076854], [1.160574, 1.707699, 40.502529], [4.029271, 1.142213, 23.93437], [4.033727, 1.165535, 32.575799], [4.030163, 1.163383, 40.969478], [4.365572, 1.417195, -0.017819], [1.762931, 4.615805, 23.699654], [1.706273, 4.574465, 32.076854], [1.706169, 4.577309, 40.49823], [4.575218, 4.044277, 24.096161], [4.576273, 4.035535, 32.575799], [4.579094, 4.033691, 40.968876], [4.324049, 4.361158, -0.043414], [0.303317, -0.170399, 26.023107], [0.354771, 0.05165, 34.428344], [0.325286, 0.064458, 42.844551], [2.595494, 3.067089, 26.025265], [2.515229, 2.92165, 34.428344], [2.540043, 2.904163, 42.831609], [1.174098, 1.705783, 28.318212], [1.163727, 1.704465, 36.779833], [1.117876, 1.745633, 45.1229], [4.030519, 1.163326, 27.895402], [4.033727, 1.165535, 36.280888], [3.994329, 1.113964, 44.760604], [1.722892, 4.592476, 28.361525], [1.706273, 4.574465, 36.779833], [1.752702, 4.615077, 45.126602], [4.600049, 4.021166, 27.958288], [4.576273, 4.035535, 36.280888], [4.622997, 3.986293, 44.80114], [5.578947, 5.738917, 21.773053], [5.404357, 5.673995, 30.225477], [5.385229, 5.68835, 38.632378], [5.527708, 5.715345, 47.06064], [3.215455, 2.839274, 30.230071], [3.224771, 2.81835, 38.632378], [3.123323, 2.750542, 47.006002], [0.043098, 0.001124, 23.921645], [0.0, 0.0, 32.326327], [-0.00821, -0.001728, 40.730232], [2.866681, 2.86951, 23.920765], [2.87, 2.87, 32.326327], [2.877817, 2.873516, 40.725338], [2.859117, 2.909862, -0.029077], [-0.013293, 0.023796, 28.131117], [0.0, 0.0, 36.530361], [0.013747, -0.005161, 44.953504], [2.885309, 2.871823, 28.138813], [2.87, 2.87, 36.530361], [2.855574, 2.871, 44.929268], [2.798235, 5.593422, 26.010068], [2.860022, 5.638461, 34.428344], [2.83779, 5.654374, 42.841682], [0.028553, 2.940974, 25.999077], [0.009978, 2.768461, 34.428344], [0.037038, 2.747073, 42.843292], [3.019955, 0.080748, 21.929589], [2.871573, 0.081218, 30.220227], [2.879978, 0.101539, 38.632378], [2.919766, 0.135136, 47.051353], [5.722475, 2.998737, 30.209587], [5.730022, 2.971539, 38.632378], [5.657982, 2.9599, 47.044966]]}}, "run_times": ["r²SCAN relaxation of a strained layer in the DFT code, 4 runs (20 atoms): 29 to 48 s each on 16 vCPUs (AMD EPYC, Intel Xeon).", "r²SCAN bands and permittivity of a strained layer in the DFT code, 2 runs (20 atoms): 55 to 133 s each on 16 vCPUs (AMD EPYC, Intel Xeon).", "r²SCAN, HSE06, dielectric-dependent hybrid and spin–orbit levels of a strained layer in the DFT code, 2 runs (20 atoms): 162 to 241 s each on 16 vCPUs (Intel Xeon).", "r²SCAN relaxation of the superlattice (120 atoms): 261 s on 16 vCPUs (Intel Xeon)."]}